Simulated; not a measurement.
{"formula": "BaRuO4F", "space_group": "P-1", "property": "electronic permittivity and Born charges", "method": {"name": "HSE06 perturbation theory, with the ions held, on the structure from r²SCAN, in its magnetic order", "program": "dft", "known_error": "In our tests of HSE06 on 15 magnetic insulators, beside four in which it gave no value or didn't finish, the electronic permittivity was typically 6% from the measured one, and no crystal's mean error was much over 10%, except in two compounds of Eu, whose values were 20 and 51% too high, but no tested crystal had a moment on a 4d or 5d metal."}, "notes": ["The indices and the reflectance, at normal incidence, hold well below the gap and above the vibrations, and the polarisability is by Clausius and Mossotti's relation. A single permittivity is a mean over directions, and the single index and the reflectance follow from the mean electronic permittivity. The principal indices are listed lowest first, and the birefringence is their spread.", "Tensors have x along a and y in the plane of a and b, and a Born tensor is that of the atom at its site's listed position, with a row for each direction of the field. An element's sites are numbered in the structure's order.", "The structure's stability wasn't tested in HSE06.", "The remaining notes are on the crystal's structure and ground state.", "r²SCAN can choose the wrong magnetic order, or give one to a crystal that really has none."], "caution": "Some of these results are doubtful; see the notes after them.", "structure": {"cell": {"a": 4.775, "b": 7.146, "c": 7.77, "alpha": 67.47, "beta": 72.45, "gamma": 89.09}, "sites": [["Ba", "2i", 0.139, 0.3549, 0.2461], ["Ru", "2i", 0.3763, 0.1466, 0.7379], ["O", "2i", 0.1098, 0.944, 0.8408], ["O", "2i", 0.2248, 0.3514, 0.6], ["O", "2i", 0.3171, 0.9177, 0.4096], ["O", "2i", 0.4975, 0.7783, 0.1119], ["F", "2i", 0.3026, 0.5779, 0.8749]], "relaxed_in": "r²SCAN", "starting_structure": "a calculated one from the Alexandria database"}, "values": {"electronic_permittivity": 3.11, "refractive_index": 1.76, "principal_refractive_indices": [1.748, 1.75, 1.791], "birefringence": 0.043, "reflectance_below_the_gap": 0.076, "electronic_polarisability_Å3_per_formula_unit": 11.4, "electronic_permittivity_tensor": [[3.2, -0.02, 0.01], [-0.02, 3.06, 0], [0.01, 0, 3.06]], "born_charges_e": [{"site": "Ba", "mean": 2.97, "tensor": [[3.29, 0.32, 0.01], [-0.02, 2.75, -0.02], [-0.04, -0.02, 2.89]]}, {"site": "Ru", "mean": 3.36, "tensor": [[3.32, -0.39, -0.06], [0.05, 2.95, -0.11], [0.04, -0.12, 3.8]]}, {"site": "O1", "mean": -1.11, "tensor": [[-1.17, -0.73, 0.45], [-0.83, -1.19, 0.37], [0.55, 0.49, -0.97]]}, {"site": "O2", "mean": -1.33, "tensor": [[-1.28, 0.74, -0.7], [0.72, -1.3, 0.61], [-0.7, 0.59, -1.42]]}, {"site": "O3", "mean": -1.33, "tensor": [[-1.43, 0.73, 0.78], [0.6, -1.08, -0.51], [0.79, -0.48, -1.48]]}, {"site": "O4", "mean": -1.11, "tensor": [[-0.99, -0.47, -0.52], [-0.59, -0.95, -0.47], [-0.61, -0.54, -1.37]]}, {"site": "F", "mean": -1.45, "tensor": [[-1.73, -0.2, 0.03], [0.06, -1.18, 0.13], [-0.02, 0.07, -1.45]]}]}, "ground_state": {"method": "r²SCAN", "program": "dft", "energy_above_hull_meV_per_atom": 71, "magnetic_order": "antiferromagnetic", "kind_of_order_is_decided_in_this_method": false}, "notes_on_the_results": {"notes": ["Where the gap without exact exchange is narrow or closed, as it is here, HSE06's electronic permittivity can be far off.", "The remaining notes are on the crystal's structure and ground state.", "The crystal's relaxation began in space group C2/m with 14 atoms in the primitive cell, and didn't keep that symmetry.", "The magnetic order is undecided, since the lowest states are too close to rank with confidence.", "The pattern of the opposed spins is in doubt, since the order that was lowest in rougher runs seems to lack a change of structure by which the ground state gained. The gap depends on the order: in r²SCAN and on the same k-points, another state, with a net moment of 1.0 μB per formula unit, has a gap that is 0.06 eV narrower.", "Without a U, the gap in r²SCAN of a compound with moments on an open d shell can be several times too narrow.", "The ground state leaves out spin–orbit coupling, which is strong on Ru, and can change or remove the moments, and with them the order and any gap."]}, "run_times": {"this_property": ["HSE06 single point (14 atoms, 45 k-points, spin-polarised): 2.1 min on 16 vCPUs (Intel Xeon).", "HSE06 DFPT permittivity and Born charges with their ground state (14 atoms, 45 k-points, further k-points of its own for the field's response, spin-polarised): 11 min on 32 vCPUs (Intel Xeon).", "Together these used 6.3 vCPU-hours."]}}